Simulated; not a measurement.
{"formula": "La2InSe", "space_group": "Cmcm", "property": "electric field gradients and quadrupole couplings", "method": {"name": "r²SCAN+rVV10", "program": "dft", "known_error": "In our tests on 74 crystals, 83 quadrupole couplings of various elements lay typically 10% from the measured ones, and within 25% four times in five, though small ones can be far off."}, "notes": ["The gradients are for atoms at rest. Vzz is the tensor's principal value of largest size. A coupling is the size of eQVzz/h, for the isotope's tabulated quadrupole moment Q (Stone, IAEA, INDC(NDS)-0833, 2021). A site's number counts its element's sites in the structure's order.", "Spin–orbit coupling is left out, which can move the gradients at and beside In. In our tests it moved some heavy elements' by next to nothing, and Bi's in Bi₂Se₃ by over half."], "caution": "Some of these results are doubtful; see the notes after them.", "values": {"sites": {"La1": {"Vzz_1e21_V_per_m2": -3.27, "asymmetry": 0.36, "isotope": "139La", "quadrupole_coupling_size_MHz": 16.3, "highest_NQR_line_MHz": 3.45}, "La2": {"Vzz_1e21_V_per_m2": -7.13, "asymmetry": 0.01, "isotope": "139La", "quadrupole_coupling_size_MHz": 35.5, "highest_NQR_line_MHz": 7.62}, "In": {"Vzz_1e21_V_per_m2": -6.52, "asymmetry": 0.93, "Vzz_axis": "along a", "isotope": "115In", "quadrupole_coupling_size_MHz": 122, "highest_NQR_line_MHz": 18.8}, "Se": {"Vzz_1e21_V_per_m2": -5.91, "asymmetry": 0.03}}}, "structure": {"cell": {"a": 4.502, "b": 24.437, "c": 4.435}, "sites": [["La", "4c", 0, 0.07, 0.25], ["La", "4c", 0, 0.3151, 0.25], ["In", "4c", 0, 0.4598, 0.25], ["Se", "4c", 0, 0.1924, 0.25]], "relaxed_in": "r²SCAN+rVV10", "starting_structure": "a guess, made by putting other elements into a known structure and scaling its cell"}, "ground_state": {"method": "r²SCAN+rVV10", "program": "dft", "energy_above_hull_meV_per_atom": 41, "magnetic_order": "none"}, "notes_on_the_results": {"notes": ["By Löwdin's projections, In's p orbital along the axis of Vzz holds 0.86 electrons, and the two across it 0.77 each on average. These counts move charge from anions to cations, so they compare only between sites with like neighbours, and to about 0.03 electron. In our tests an imbalance of under 0.2 electron followed the gradient poorly.", "At La1, La2 and Se, a coarser mesh of k-points may change the gradient by up to a quarter, or by 0.04 × 10²¹ V/m² where it is small.", "Where the asymmetry is near 1, Vzz's sign and axis say little."]}, "run_times": {"this_property": ["r²SCAN+rVV10 single point with electric field gradients, 2 runs (8 atoms): 20 s (800 k-points) and 26 s (1,800 k-points) on 16 vCPUs (AMD EPYC).", "r²SCAN+rVV10 single point (8 atoms, 432 k-points): 16 s on 16 vCPUs (AMD EPYC).", "Together these used 17 vCPU-minutes."]}}